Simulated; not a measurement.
{"formula": "HoNbO4", "space_group": "C2/c", "property": "band gap", "method": {"name": "HSE06, without phonons or spin–orbit coupling", "program": "our DFT code"}, "notes": ["HSE06's band edges were sought on its k-mesh, at points where the ground state's bands lie at or near their edges, and where its own levels pointed to a narrower gap. So a place that symmetry doesn't fix is usually taken from those bands, and is only rough.", "Real 4f levels can lie within the gap, and absorb light below it.", "Coordinates of k are in the reciprocal axes of the conventional cell.", "The remaining notes are on the crystal's structure and ground state.", "Ho is calculated as trivalent, with its 4f electrons held in the core, so their moment and levels are left out. Its PAW file is pslibrary's, regenerated with an added f projector that was set by agreement with VASP."], "structure": {"cell": {"a": 7.057, "b": 10.915, "c": 5.078, "beta": 131.96}, "sites": [["Ho", "4e", 0, 0.1283, 0.25], ["Nb", "4e", 0, 0.6088, 0.25], ["O", "8f", 0.162, 0.2888, 0.662], ["O", "8f", 0.2484, 0.4677, 0.2034]], "relaxed_in": "r²SCAN", "starting_structure": "a calculated one from the Materials Project"}, "values": {"band_gap_eV": 5.23, "gap_type": "indirect", "valence_top_at": "Γ", "conduction_bottom_at": "near k = (0.1, 0, 0.4)", "least_direct_gap_eV": 5.39, "least_direct_gap_at": "zone-boundary point k = (0, 1, 0)"}, "measured": ["The measured optical gap is 4.93 eV, from a fit with excitons, not a Tauc plot, at room temperature, by diffuse reflectance, on a powder, taken here to be of the form with space group C2/c (Garg et al., arXiv:2401.13477, 2024). The calculation holds the 4f electrons of Ho in the core, and so leaves out their levels, which may set a measured gap.", "A measured optical gap includes the effect of vibrations, which usually narrow it, by as much as 1 eV in the widest gaps. The exciton's binding lowers it too, and only some calculations include that. It can lie above a calculated one where the gap is indirect or forbidden, or where it is read from a Tauc plot, which depends on the kind of transition that is assumed.", "Measured: band gap 4.9 eV (monoclinic fergusonite, powder, 300 K, diffuse reflectance).", "Measured: band gap 4.93 eV (monoclinic fergusonite, powder, UV-vis diffuse reflectance)."], "ground_state": {"method": "r²SCAN", "program": "our DFT code", "energy_above_hull_meV_per_atom": 0, "band_gap_eV": 4.14, "magnetic_order_without_4f_moments": "none"}, "notes_on_the_results": {"on_the_method": {"known_error": "In our tests on 35 oxides of early transition metals to which it gave over 4 eV, HSE06's gap was always wider than the measured one, mostly an edge of absorption, by 1.0 eV on average."}}, "run_times": {"this_property": ["Our DFT code, HSE06 single point with band energies (12 atoms, 45 k-points, bands at 11 k-points): 2.3 min on 16 vCPUs (Intel Xeon)."]}}